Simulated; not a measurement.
{"formula": "Hf3GeP2", "space_group": "Immm", "property": "electric field gradients and quadrupole couplings", "method": {"name": "r²SCAN", "program": "dft", "known_error": "In our tests on 74 crystals, 83 quadrupole couplings of various elements lay typically 10% from the measured ones, and within 25% four times in five, though small ones can be far off."}, "notes": ["The gradients are for atoms at rest. Vzz is the tensor's principal value of largest size. A coupling is the size of eQVzz/h, for the isotope's tabulated quadrupole moment Q (Stone, IAEA, INDC(NDS)-0833, 2021). A site's number counts its element's sites in the structure's order.", "Spin–orbit coupling is left out, which can move the gradients at and beside Hf. In our tests it moved some heavy elements' by next to nothing, and Bi's in Bi₂Se₃ by over half."], "caution": "Some of these results are doubtful; see the notes after them.", "values": {"sites": {"Hf1": {"Vzz_1e21_V_per_m2": -4.77, "asymmetry": 0.12, "isotope": "177Hf", "quadrupole_coupling_size_MHz": 388, "highest_NQR_line_MHz": 83.1}, "Hf2": {"Vzz_1e21_V_per_m2": 3.02, "asymmetry": 0.14, "isotope": "177Hf", "quadrupole_coupling_size_MHz": 246, "highest_NQR_line_MHz": 52.6}, "Ge": {"Vzz_1e21_V_per_m2": 0.67, "asymmetry": 0.6, "Vzz_axis": "along a", "isotope": "73Ge", "quadrupole_coupling_size_MHz": 3.19, "highest_NQR_line_MHz": 0.515}, "P": {"Vzz_1e21_V_per_m2": 0.37, "asymmetry": 0.27}}}, "structure": {"cell": {"a": 3.74, "b": 5.284, "c": 11.215}, "sites": [["Hf", "2a", 0, 0, 0], ["Hf", "4i", 0, 0, 0.3261], ["Ge", "2d", 0.5, 0, 0.5], ["P", "4j", 0.5, 0, 0.1647]], "relaxed_in": "r²SCAN", "starting_structure": "a calculated one from the Alexandria database"}, "ground_state": {"method": "r²SCAN", "program": "dft", "energy_above_hull_meV_per_atom": 44, "magnetic_order": "none"}, "notes_on_the_results": {"notes": ["By Löwdin's projections, Ge's p orbital along the axis of Vzz holds 1.08 electrons, and the two across it 1.09 each on average. These counts move charge from anions to cations, so they compare only between sites with like neighbours, and to about 0.03 electron. In our tests an imbalance of under 0.2 electron followed the gradient poorly.", "At Hf1, Hf2 and P, a coarser mesh of k-points may change the gradient by up to a quarter, or by 0.04 × 10²¹ V/m² where it is small."]}, "run_times": {"this_property": ["r²SCAN single point with electric field gradients (6 atoms, 3,888 k-points): 23 s on 16 vCPUs (AMD EPYC).", "r²SCAN single point with electric field gradients (6 atoms, 1,728 k-points): 46 s on 4 vCPUs (AMD EPYC).", "r²SCAN single point (6 atoms, 960 k-points): 32 s on 4 vCPUs (AMD EPYC).", "Together these used 11 vCPU-minutes."]}}